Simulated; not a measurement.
{"formula": "Y3Ni2Ge3", "space_group": "Cmcm", "property": "surface energy and work function", "of": {"face": "(1 0 0)", "termination": "Y3Ni2Ge3, with Y3Ni2Ge3 at 2.09 Å beneath it as cut"}, "method": {"name": "r²SCAN on a slab", "program": "dft", "known_error": "In our r²SCAN tests, work functions were 0.2 eV too low on average and up to 0.7 (37 faces of 16 crystals), and five elements' mean surface energies within 21% of measurement; compounds' are untested."}, "notes": ["The slab has no spin, so any moment that Ni would take up at the face is left out.", "The surface stress is rough: in our test on one face of a metal, it went from 0.8 to 1.9 N/m with the mesh and the thickness.", "The cut breaks 19.3 Y–Ge (2.94 to 3.19 Å), 11.0 Y–Ni (3.01 to 3.06 Å), 5.5 Ni–Ge (2.40 Å) and 5.5 Y–Y (3.69 Å) bonds per nm², for the two new faces together.", "The slab is bare and stoichiometric. A learned potential (PET-OMat) chose its cut and starting positions, from which r²SCAN relaxed it. A reconstruction may have been missed, and no other thickness was tried."], "structure": {"cell": {"a": 4.186, "b": 10.305, "c": 14.079}, "sites": [["Y", "4c", 0, 0.132, 0.25], ["Y", "8f", 0, 0.4101, 0.1082], ["Ni", "8f", 0, 0.2997, 0.5995], ["Ge", "4c", 0, 0.8328, 0.25], ["Ge", "8f", 0, 0.1238, 0.0385]], "relaxed_in": "r²SCAN", "starting_structure": "a calculated one from the Materials Cloud three-dimensional crystals database, as copied in the data set Massive Atomic Diversity", "slab": {"atoms": 80, "thickness_A": 10.5, "surface_cell": {"a": 10.3, "b": 14.08, "gamma": 90.0}}}, "values": {"surface_energy_J_per_m2": 1.72, "work_function_eV": 3.85, "tensile_surface_stress_averaged_over_directions_N_per_m": 1.5, "outer_atoms_move_out_from_slab_middle_A": {"Ge": {"least": -0.03, "greatest": 0.12}, "Y": -0.04, "Ni": -0.18}}, "ground_state": {"method": "r²SCAN", "program": "dft", "energy_above_hull_meV_per_atom": 0, "magnetic_order": "none"}, "run_times": {"this_property": ["The learned potential PET-OMat, first guess at the structure, which DFT may not use (16 atoms): 13 s on 4 vCPUs (AMD EPYC).", "The learned potential PET-OMat, screening and relaxations of candidate slabs, 3 runs (at most 112 atoms): from 50 s (1 face) to 4.4 min (14 faces) on 16 vCPUs, summing to 6.2 min.", "r²SCAN relaxation in a fixed cell (32 atoms, 27 k-points, cell with vacuum, 5 steps): 4 s on one H100 GPU.", "r²SCAN single point, 2 runs: 70 s (16 atoms, 676 k-points) and 93 s (32 atoms, 52 k-points, cell with vacuum) on 4 vCPUs.", "r²SCAN relaxation in a fixed cell, 2 runs (cell with vacuum): 36 s (16 atoms, 81 k-points, 7 steps) and 81 s (80 atoms, 12 k-points, 6 steps) on 16 vCPUs (AMD EPYC).", "r²SCAN single point, 4 runs: from 28 s (16 atoms, 845 k-points) to 86 s (16 atoms, 744 k-points) on 16 vCPUs (AMD EPYC), summing to 3.8 min.", "Together these used 3.4 vCPU-hours and 4 s of an H100.", "These runs were for 3 cuts of its faces together."]}}